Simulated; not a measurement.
{"formula": "Ca3Fe2Si4O14", "space_group": "C2/c", "property": "band gap and magnetic moments under pressure", "method": {"name": "r²SCAN+U (U = 2.5 eV on Fe), from cells of slightly less and more volume with the shape and atoms relaxed, at 0 K", "program": "dft", "known_error": "In our tests of r²SCAN on nine mostly stiff crystals without moments, the gap's dE/d ln V was on average 1.0 eV from the measured one and its dE/dP 7 meV per GPa, though a soft crystal's error per GPa can be many times that, and those tests say nothing of a magnet's slopes."}, "notes": ["The remaining notes are on the crystal's structure and ground state.", "In our tests on oxides, the gap in r²SCAN with a U missed measured ones by 0.5 eV on average, and was about as often too wide as too narrow.", "r²SCAN+U can choose the wrong magnetic order, or give one to a crystal that really has none."], "caution": "Some of these results are doubtful; see the notes after them.", "values": {"gap_slope_with_pressure_meV_per_GPa": 4.2, "gap_slope_with_log_volume_eV": -0.42, "least_direct_gap_slope_with_log_volume_eV": -0.43, "log_moment_slope_with_log_volume": 0.02, "hydrostatic_bulk_modulus_GPa": 101}, "structure": {"cell": {"a": 16.957, "b": 7.666, "c": 10.036, "beta": 123.7}, "sites": [["Ca", "4e", 0, 0.3437, 0.25], ["Ca", "8f", 0.1995, 0.0337, 0.4615], ["Fe", "4a", 0, 0, 0], ["Fe", "4e", 0, 0.7933, 0.25], ["Si", "8f", 0.1266, 0.3414, 0.6466], ["Si", "8f", 0.1758, 0.2906, 0.153], ["O", "8f", 0.0528, 0.4071, 0.6876], ["O", "8f", 0.0705, 0.0337, 0.723], ["O", "8f", 0.0862, 0.2051, 0.4993], ["O", "8f", 0.0989, 0.1693, 0.0062], ["O", "8f", 0.1667, 0.4938, 0.0905], ["O", "8f", 0.1814, 0.2885, 0.317], ["O", "8f", 0.2228, 0.2763, 0.819]], "relaxed_in": "r²SCAN+U (U = 2.5 eV on Fe)", "starting_structure": "a calculated one from the Materials Project"}, "ground_state": {"method": "r²SCAN+U", "program": "dft", "energy_above_hull_meV_per_atom": 46, "band_gap_eV": 2.27, "magnetic_order": "ferrimagnetic"}, "notes_on_the_results": {"notes": ["With 2% less and more volume (steps of 0.02 in ln V), and the shape and atoms relaxed, in the same magnetic order, the pressure changes by +2.14 and −1.89 GPa, which is a bulk modulus of 101 GPa. Each 1% of volume changes a by 0.47%, b by 0.33% and c by 0.33%, and the angles too.", "The r²SCAN+U gap changes by +8 meV when squeezed and by −9 meV when stretched, so dE/d ln V is −0.42 eV and dE/dP is 4.2 meV per GPa.", "The gap stays direct, so the least direct gap has nearly the same slope.", "The integral of the spin density's size, which is 0.40 μB per atom, changes by −0.04% when squeezed and by +0.04% when stretched, so d ln m/d ln V is 0.02.", "A slope of under 1 eV in the volume is within the method's error, so even its sign is unsure.", "The remaining notes are on the crystal's structure and ground state.", "Its opposed Fe moments are equal, as in an antiferromagnet, and it counts as ferrimagnetic only because no symmetry relates their sites."]}, "run_times": {"this_property": ["r²SCAN+U relaxation in a fixed cell, 7 runs (46 atoms, 72 k-points, spin-polarised): from 40 s (4 steps) to 3.9 min (5 steps) on 16 vCPUs, summing to 16 min.", "r²SCAN+U single point with band energies, 3 runs (46 atoms, 72 k-points, bands at 28 k-points, spin-polarised): 27 to 90 s each on 16 vCPUs, summing to 3.4 min.", "Together these used 5.1 vCPU-hours."]}}